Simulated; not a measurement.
{"formula": "Tl2Ac2HfS6", "space_group": "C2/m", "property": "band gap", "method": {"name": "HSE06, without phonons or spin–orbit coupling, but for the values that name the coupling", "program": "dft", "known_error": "In our tests on 150 semiconductors to which it gave 1 to 4 eV, HSE06 missed the measured gap by 0.3 eV on average, and was up to about 1 eV too narrow in ionic ones."}, "notes": ["HSE06's band edges were sought on its k-mesh, at points where the ground state's bands lie at or near their edges, and where its own levels pointed to a narrower gap. So a place that symmetry doesn't fix is usually taken from those bands, and is only rough.", "The change that spin–orbit coupling makes to the gap is from HSE06 made self-consistent with it.", "Coordinates of k are in the reciprocal axes of the conventional cell."], "structure": {"cell": {"a": 7.332, "b": 12.443, "c": 7.643, "beta": 108.4}, "sites": [["Tl", "4g", 0, 0.1687, 0], ["Ac", "4h", 0, 0.3344, 0.5], ["Hf", "2c", 0, 0, 0.5], ["S", "4i", 0.2172, 0, 0.2909], ["S", "8j", 0.2146, 0.147, 0.7001]], "relaxed_in": "r²SCAN+rVV10", "starting_structure": "a calculated one from the Alexandria database"}, "values": {"band_gap_eV": 2.3, "gap_type": "indirect", "valence_top_at": "zone-boundary point k = (0, 0, 0.5)", "conduction_bottom_at": "near k = (0.67, 0, −0.4)", "least_direct_gap_eV": 2.81, "least_direct_gap_at": "near k = (0.63, 0, 0.06)", "band_gap_with_spin_orbit_eV": 2.25, "least_direct_gap_with_spin_orbit_eV": 2.75}, "ground_state": {"method": "r²SCAN+rVV10", "program": "dft", "energy_above_hull_meV_per_atom": 114, "band_gap_eV": 1.9, "band_gap_with_spin_orbit_eV": 1.86, "magnetic_order": "none"}, "run_times": {"this_property": ["HSE06 single point with band energies (11 atoms, 30 k-points, bands at 7 k-points): 52 s on 32 vCPUs (Intel Xeon).", "HSE06 single point with band energies (11 atoms, 18 k-points, bands at 2 k-points): 36 s on 16 vCPUs (Intel Xeon).", "HSE06+SOC single point with band energies (11 atoms, 18 k-points, bands at 2 k-points): 11 min on 32 vCPUs (Intel Xeon).", "Together these used 6.6 vCPU-hours."]}}